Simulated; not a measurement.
{"formula": "SrBiO2I", "space_group": "Cmcm", "property": "Seebeck coefficient against doping and temperature", "of": {"carriers": "holes"}, "method": {"name": "Boltzmann equation at a constant relaxation time, on r²SCAN's bands with spin–orbit coupling", "program": "The DFT code and BoltzTraP2 26.3.1", "known_error": "In our only tests with gaps over 1 eV in r²SCAN, on three oxides and TiCoSb, whose gaps reach 2.2 eV, it fell short of all 14 measured coefficients, typically by a third."}, "notes": ["BoltzTraP2 interpolated the bands from 265 k-points that symmetry leaves distinct, and misses further points near the edges by about 1 meV.", "Each mass is that of one parabolic band with as many holes and the same conductivity or Seebeck coefficient.", "The values without an axis are for grains of all orientations side by side.", "While one sign of carrier conducts, the coefficient depends on how the relaxation time changes with energy, and not on its length. The second set of values has scattering in proportion to the density of states, which in doped crystals missed measurements by more, nearly always falling short, and sometimes had the wrong sign.", "Doping only moves the Fermi level in the static crystal's bands, which is crude at 10²¹ per cm³. Phonon drag and polarons are left out, and whether the crystal can be so doped or so heated isn't calculated.", "The remaining notes are on the crystal's structure and ground state.", "With spin–orbit coupling a gap in r²SCAN is usually too narrow, so it needn't be nearer the real one than the gap without."], "caution": "Some of these results are doubtful; see the notes after them.", "values": {"net_doping_per_cm3": [1e+18, 1e+19, 1e+20, 1e+21], "seebeck_coefficient_microvolt_per_K": {"300 K": [655, 457, 263, 102], "600 K": [747, 549, 352, 167], "900 K": [798, 599, 402, 210]}, "seebeck_coefficient_with_scattering_by_density_of_states_microvolt_per_K": {"300 K": [596, 399, 209, 50], "600 K": [690, 492, 296, 117], "900 K": [749, 550, 353, 168]}, "seebeck_coefficient_by_axis_microvolt_per_K": {"a": {"300 K": [661, 463, 270, 111], "600 K": [751, 553, 356, 168], "900 K": [793, 595, 397, 202]}, "b": {"300 K": [631, 433, 239, 74], "600 K": [712, 513, 316, 129], "900 K": [761, 563, 365, 174]}, "c": {"300 K": [656, 458, 264, 95], "600 K": [757, 559, 363, 184], "900 K": [823, 625, 428, 240]}}, "conductivity_over_relaxation_time_1e18_per_ohm_m_s": {"300 K": [0.012, 0.12, 1.2, 9.7], "600 K": [0.0094, 0.094, 0.93, 8.3], "900 K": [0.0079, 0.079, 0.78, 7.2]}, "conductivity_over_relaxation_time_by_axis_1e18_per_ohm_m_s": {"a": {"300 K": [0.02, 0.2, 2.0, 18], "600 K": [0.017, 0.17, 1.7, 16], "900 K": [0.014, 0.14, 1.4, 13]}, "b": {"300 K": [0.0063, 0.062, 0.59, 4.0], "600 K": [0.0039, 0.039, 0.38, 2.9], "900 K": [0.0027, 0.027, 0.27, 2.3]}, "c": {"300 K": [0.0089, 0.089, 0.88, 7.3], "600 K": [0.0072, 0.072, 0.71, 6.5], "900 K": [0.0066, 0.066, 0.65, 6.3]}}, "fermi_level_below_the_valence_band_top_eV": {"300 K": [-0.13, -0.07, -0.01, 0.08], "600 K": [-0.33, -0.21, -0.09, 0.05], "900 K": [-0.55, -0.37, -0.19, 0.01]}, "conductivity_mass_in_electron_masses": {"300 K": [2.4, 2.4, 2.4, 2.9], "600 K": [3.0, 3.0, 3.0, 3.4], "900 K": [3.6, 3.6, 3.6, 3.9]}, "seebeck_mass_in_electron_masses": {"300 K": [3.5, 3.5, 3.5, 3.7], "600 K": [3.6, 3.6, 3.6, 3.6], "900 K": [3.5, 3.5, 3.5, 3.5]}, "highest_power_factor_over_relaxation_time_1e10_W_per_m_K2_s": {"300 K": 11, "600 K": 23, "900 K": 32}, "doping_at_that_power_factor_per_cm3": {"300 K": 5e+20, "600 K": 1e+21, "900 K": 1e+21}, "seebeck_coefficient_at_that_power_factor_microvolt_per_K": {"300 K": 147, "600 K": 167, "900 K": 210}, "gap_of_these_bands_eV": 3.14}, "structure": {"cell": {"a": 5.906, "b": 13.7, "c": 5.765}, "sites": [["Sr", "4c", 0, 0.093, 0.25], ["Bi", "4c", 0, 0.427, 0.25], ["O", "8e", 0.27, 0, 0], ["I", "4c", 0, 0.7558, 0.25]], "relaxed_in": "r²SCAN", "starting_structure": "a measured one from the Crystallography Open Database"}, "ground_state": {"method": "r²SCAN", "program": "dft", "energy_above_hull_meV_per_atom": 0, "magnetic_order": "none"}, "notes_on_the_results": {"notes": ["The bands have a gap of 3.14 eV, against a gap of 3.34 eV without spin–orbit coupling.", "Within 0.3 eV of their top, the valence bands have maxima at a point near k = (0.4, 0.99, 0) (2 valleys) and at the zone-boundary point k = (0.5, 0.5, 0.5) (one valley, shared by 2 bands, 0.11 eV lower). Here k is in the reciprocal axes of the conventional cell. Valleys with a barrier of under 15 meV between them count as one.", "The highest power factor is sought among the dopings of 10¹⁷ to 10²¹ per cm³ that give the coefficient the carriers' own sign, and leave the Fermi level within 0.5 eV of the gap. At 600 and 900 K it is still rising at one of those limits.", "The remaining notes are on the crystal's structure and ground state.", "Without spin–orbit coupling, a wide gap in r²SCAN of an oxide of Bi is typically within about 10% of the measured edge of absorption."]}, "run_times": {"this_property": ["r²SCAN+SOC single point with band energies, 3 runs (10 atoms, 36 k-points): from 17 s (bands at 36 k-points) to 36 s (bands at 165 k-points) on 16 vCPUs (Intel Xeon), summing to 88 s.", "BoltzTraP2, band interpolation and Boltzmann transport (10 atoms, 10 bands, 265 irreducible k-points): 5 s on 4 vCPUs (Intel Xeon).", "BoltzTraP2, band interpolation and search for valleys (10 atoms, 10 bands, 265 irreducible k-points): 3 s on 4 vCPUs (Intel Xeon).", "Together these used 24 vCPU-minutes."]}}